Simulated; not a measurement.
{"formula": "RhIrZn2", "space_group": "Fm-3m", "property": "plasma frequency and Fermi velocity", "method": {"name": "r²SCAN", "program": "The DFT code and BoltzTraP2 26.3.1", "known_error": "In our tests on 28 metals, its plasma frequencies missed the measured ones by 13% in the median and were mostly too high, most of all in the magnets Fe and FeSn, at 1.7 and 2.6 times the measured."}, "notes": ["BoltzTraP2 interpolated the bands from 145 irreducible k-points. The sums over the Fermi surface are at 300 K, without spin–orbit coupling. The plasma frequency is Drude's, unscreened. All electrons are taken to have one mean free path λ, which isn't calculated. Correlations that make electrons heavier are left out."], "structure": {"cell": {"a": 5.988}, "sites": [["Rh", "4a", 0, 0, 0], ["Ir", "4b", 0.5, 0.5, 0.5], ["Zn", "8c", 0.25, 0.25, 0.25]], "relaxed_in": "r²SCAN", "starting_structure": "a calculated one from the Alexandria database"}, "values": {"plasma_frequency_eV": 7.57, "rms_fermi_velocity_1e5_m_per_s": 7.21, "resistivity_times_mean_free_path_1e-16_ohm_m2": 7.0}, "ground_state": {"method": "r²SCAN", "program": "dft", "energy_above_hull_meV_per_atom": 37, "magnetic_order": "none"}, "notes_on_the_results": {"notes": ["On their own k-mesh, these sums have 0.57 states per eV and atom at the Fermi level."]}, "run_times": {"this_property": ["r²SCAN single point with band energies, 3 runs (4 atoms, 9×9×9 k-mesh): from 6 s (bands at 56 k-points) to 8 s (bands at 145 k-points) on 4 vCPUs (Intel Xeon), summing to 21 s.", "BoltzTraP2, band interpolation and Boltzmann transport, 2 runs (4 atoms, 6 bands): 10 s (56 irreducible k-points) and 13 s (145 irreducible k-points) on 4 vCPUs (AMD EPYC).", "Together these used 2.9 vCPU-minutes."]}}